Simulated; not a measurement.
{"formula": "SbAsSe3", "space_group": "P2_1/m", "property": "large polarons", "method": {"name": "r²SCAN+rVV10, by Fröhlich's model and Feynman's solution of it, from the band masses, the Born charges and the vibrations at Γ, with the response to a field in r²SCAN", "program": "dft", "known_error": "In our tests on six simple semiconductors and halides, the electrons' coupling lay within 20% of the value that follows from measurements in five (listed by Devreese, arXiv:cond-mat/0004497) and was half of it in CuCl (whose measured phonon we took from memory), and holes, edges of d or f bands and compounds of Pb, Bi or Po weren't tested."}, "notes": ["Spin–orbit coupling is left out. Where an edge is made of the levels of Sb or As or Se, other than s levels, it can change that carrier's mass severalfold, and the other values change with the mass.", "Masses are in electron masses, at the polar phonons' energy from each band edge, and α is the Fröhlich coupling. The model leaves out short-range forces, which can trap a carrier whatever its α.", "Here k is in the reciprocal vectors of the cell that is given."], "caution": "Some of these results are doubtful; see the notes after them.", "structure": {"cell": {"a": 6.014, "b": 3.999, "c": 10.818, "beta": 87.35}, "sites": [["Sb", "2e", 0.2708, 0.25, 0.4328], ["As", "2e", 1.0042, 0.25, 0.8567], ["Se", "2e", 0.625, 0.25, 0.7427], ["Se", "2e", 0.764, 0.25, 1.0446], ["Se", "2e", 0.8611, 0.25, 0.3755]], "relaxed_in": "r²SCAN+rVV10", "starting_structure": "a calculated one from the Alexandria database"}, "values": {"electron_frohlich_coupling": null, "electron_polaron_binding_meV": null, "electron_polaron_mass_m_e": null, "hole_frohlich_coupling": null, "hole_polaron_binding_meV": null, "hole_polaron_mass_m_e": null, "mean_longitudinal_polar_phonon_meV": null}, "ground_state": {"method": "r²SCAN+rVV10", "program": "dft", "energy_above_hull_meV_per_atom": 102, "magnetic_order": "none"}, "notes_on_the_results": {"notes": ["A vibration at Γ is imaginary, at 39i cm⁻¹, so the crystal would distort. That vibration's kinetic energy is 92% Se.", "ε∞ is 18.13. What follows is for the undistorted crystal, and leaves out any vibration that stays imaginary with the long wave's own field. By the others, 1/ε∞ − 1/ε₀, as a mean over directions, is 0.0445. The longitudinal polar modes that screen most lie between 9 and 24 meV. Of all this, only ε∞ counts as a value.", "Electrons, at the zone-boundary point k = (0.5, 0, 0): the conductivity mass is 0.28, and α uses ⟨√m⟩² = 0.31. Summed over the polar modes, α is 0.73, and with a mean phonon of 16 meV the length √(ħ/2mω) is 27.7 Å. The polaron is bound by 12.0 meV, and its mass is 0.32. With the band's anisotropy, the coupling is taken to add to the polaron's mass as α = 0.83 would in a round band. By direction and band, the masses run from about 0.16 to 0.57 or more, so one mass stands for them only roughly. Another valley at a point near k = (0.48, 0.12, 0.39), 0.13 eV further from the gap, is left out. None of these numbers for the electrons counts as a value, since the crystal would distort.", "Holes, at a point near k = (0.34, 0.1, −0.41): the conductivity mass is 0.51, and α uses ⟨√m⟩² = 0.67. Summed over the polar modes, α is 1.12, and with a mean phonon of 16 meV the length √(ħ/2mω) is 19.0 Å. The polaron is bound by 17.8 meV, and its mass is 0.66. With the band's anisotropy, the coupling is taken to add to the polaron's mass as α = 1.44 would in a round band. By direction and band, the masses run from about 0.22 to 2.1 or more, so one mass stands for them only roughly. Another valley at a point near k = (0, 0.08, 0), 0.10 eV further from the gap, is left out. None of these numbers for the holes counts as a value, since the crystal would distort.", "With so narrow a calculated gap, ε∞ and a light band's mass can be far off, and the polarons' values with them.", "The remaining notes are on the crystal's structure and ground state.", "The crystal's relaxation moved far from the starting structure.", "Another structure of this formula, one from Alexandria in space group Pnma, lies 88 meV per atom below the crystal.", "In r²SCAN+rVV10, a gap as narrow as this crystal's is often half the real one, or less."]}, "run_times": {"this_property": ["r²SCAN+rVV10 finite-difference Γ-point phonons with their ground state, 2 runs (10 atoms): 2.5 min (144 k-points) and 7.7 min (560 k-points) on 16 vCPUs (AMD EPYC).", "r²SCAN DFPT permittivity and Born charges with their ground state (10 atoms, 144 k-points, 900-point k-mesh for the density and further k-points of its own for the field's response): 6.6 min on 16 vCPUs (AMD EPYC).", "r²SCAN+rVV10 single point with band energies, 2 runs (10 atoms, 100 k-points): 8 s (bands at 105 k-points) and 32 s (bands at 393 k-points) on 16 vCPUs (AMD EPYC).", "r²SCAN+rVV10 single point with band energies, 7 runs (10 atoms, 100 k-points): from 11 s (bands at 1 k-point) to 14 s (bands at 15 k-points) on 4 vCPUs (AMD EPYC), summing to 87 s.", "Together these used 4.7 vCPU-hours."]}}